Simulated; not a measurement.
{"formula": "Ti3SBr7", "space_group": "P3m1", "property": "magnetic ground state among collinear orders", "method": {"name": "r²SCAN+U+rVV10 (U = 1.4 eV on Ti)", "program": "dft", "known_error": "On oxides and halides with a U in our tests, it told rightly whether a magnet has a net moment or is an antiferromagnet in 158 of 184, missed measured ordered moments by 0.3 μB on average, and gave an order to 10 of 11 that really have none. Its competing phases and elements may have used any of our builds. Put on one zero, their energies agreed within 0.13 meV per atom in nine of ten, but about one magnetic run in fifty ended in another state."}, "notes": ["The moments are spins alone, and a site's is that within a sphere whose radius is about 0.4 of its atom's shortest bond.", "In our tests on five chlorides and bromides, the gap in r²SCAN with a U was up to 1.5 eV too narrow.", "A U can give moments to a compound with one d electron that really has none, as it does the metal SrVO₃, and VO₂, whose ions really pair."], "caution": "Some of these results are doubtful; see the notes after them.", "values": {"magnetic_order": "ferromagnetic", "kind_of_order_is_decided_in_this_method": false, "net_moment_μB_per_formula_unit": 3.0, "magnetisation_T": 0.12, "site_moments_μB": {"Ti": 0.85, "S": -0.04}, "list_of_orders_from_another_structure_or_filling": [{"order": "spins opposed in 2/3 of the Ti–Ti pairs at 3.48 Å, all at 6.14 Å and 1/3 at 6.41 Å", "energy_meV_per_magnetic_atom": -14.2}, {"order": "spins opposed in 2/3 of the Ti–Ti pairs at 3.48 Å, none at 6.14 Å and 1/3 at 6.41 Å", "energy_meV_per_magnetic_atom": -14.1}, {"order": "spins opposed in 2/3 of the Ti–Ti pairs at 3.48 Å, none at 6.14 Å and 2/3 at 6.41 Å", "energy_meV_per_magnetic_atom": -13.6}, {"order": "parallel spins", "energy_meV_per_magnetic_atom": 0}]}, "structure": {"cell": {"a": 7.426, "c": 6.135}, "sites": [["Ti", "3d", 0.1591, 0.8409, 0], ["S", "1a", 0, 0, 0.209], ["Br", "1b", "1/3", "2/3", 0.7489], ["Br", "3d", 0.4969, 0.5031, 0.2322], ["Br", "3d", 0.8367, 0.1633, 0.7461]], "relaxed_in": "r²SCAN+U+rVV10 (U = 1.4 eV on Ti)", "starting_structure": "a calculated one, made by putting other elements into a structure from the Materials Project or the Crystallography Open Database and relaxing it with the learned potential PET-OMat"}, "ground_state": {"method": "r²SCAN+U+rVV10", "program": "dft", "energy_above_hull_meV_per_atom": 15}, "notes_on_the_results": {"notes": ["Opposed spins lay about as low or lower in the rougher runs, and that order may not have been relaxed in the structure by which parallel spins then gained, so the kind of order isn't decided.", "By their coarse meshes of k-points, the list's energies can be several meV off.", "The runs in the list of orders had another structure, spin state or filling of the orbitals than the ground state, so their energies don't measure the coupling of its spins.", "This is the lowest state found from 15 collinear starts. The list's distances and energies, per Ti, are from rougher runs with fewer k-points, on the structure to which parallel spins first relaxed. With the two compared states relaxed and with the full k-points, the best other state lies 1.6 meV per Ti higher. The list leaves out further states, from +0.8 up.", "Parallel spins gain 27 meV per Ti in another structure, to which an opposed order led, and the comparison allows for that.", "The electrons with a U may settle in several states, and this is the lowest that a search found in this cell."]}}